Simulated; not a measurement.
{"formula": "AgIO3", "space_group": "Pca2_1", "property": "relaxed structure and ground state", "method": {"name": "LAK", "program": "VASP 6.6.1", "in_general": "The crystal is relaxed with density functional theory in VASP, a plane-wave PAW code, using LAK, a meta-GGA functional, with spin. DFT starts from a learned potential's guess (PET-MAD or PET-OMat) where that lies near the starting structure, and from the starting structure too where the guess goes far. A few collinear magnetic orders are tried wherever a moment survives, and the relaxation keeps the starting symmetry unless such an order lowers it. All this is at 0 K, for perfectly ordered crystals, without zero-point energy, spin–orbit coupling, a Hubbard U or long-range dispersion forces. VASP gives the energies, forces and stresses, and our own optimiser moves the atoms and the cell, with the stress corrected for the finite cutoff."}, "structure": {"cell": {"a": 15.285, "b": 7.658, "c": 5.667}, "sites": [["Ag", "4a", 0.2089, 0.0994, -0.0276], ["Ag", "4a", 0.2094, 0.6098, 0], ["I", "4a", 0.0831, 0.8525, 0.5128], ["I", "4a", 0.0839, 0.3531, 0.4353], ["O", "4a", 0.0881, 0.1797, 0.2148], ["O", "4a", 0.0851, 0.5403, 0.238], ["O", "4a", 0.0891, 0.0399, 0.709], ["O", "4a", 0.093, 0.6791, 0.7311], ["O", "4a", 0.1952, 0.8536, 0.3996], ["O", "4a", 0.198, 0.3534, 0.5279]], "relaxed_in": "LAK", "starting_structure": "a calculated one from the Materials Project", "before_relaxation": {"space_group": "Pca2_1", "cell": {"a": 15.531, "b": 7.364, "c": 5.798}, "sites": [["Ag", "4a", 0.2039, 0.096, 0], ["Ag", "4a", 0.2084, 0.6339, 0.0308], ["I", "4a", 0.0837, 0.8596, 0.5249], ["I", "4a", 0.0894, 0.3648, 0.4359], ["O", "4a", 0.0824, 0.1827, 0.216], ["O", "4a", 0.0825, 0.5629, 0.2411], ["O", "4a", 0.0895, 0.0592, 0.7165], ["O", "4a", 0.0985, 0.6749, 0.7354], ["O", "4a", 0.1958, 0.867, 0.4099], ["O", "4a", 0.2065, 0.3626, 0.4809]]}}, "values": {"volume_Å3_per_atom": 16.58, "density_g_per_cm3": 5.66, "formation_energy_eV_per_atom": -0.474, "band_gap_eV": 2.95, "least_direct_gap_eV": 2.98, "magnetic_order": "none"}, "measured": ["Measured at an unlisted temperature: a = 15.170 Å, b = 7.265 Å and c = 5.786 Å (Masse and Guitel, Journal of Solid State Chemistry, 1980; COD 1509389). The relaxed volume is 4.0% larger. In the measured cell, the relaxed fractional coordinates put the farthest atom 0.78 Å from its measured place. One Ag atom's 6 nearest O in the measured crystal lie at a mean of 2.53 Å, and in the relaxed one the same atoms lie at a mean of 2.74 Å. Either the calculation or the measurement may be at fault, since published coordinates are often much less sure than the cell."], "notes_on_the_results": {"notes": ["Relaxed AgIO₃: space group Pca2_1, 40 atoms in the primitive cell, 16.58 Å³ per atom, 5.66 g/cm³", "Neighbours: Ag1 has 4 O at 2.38 to 2.43 Å and 2 Ag at 3.10 Å [AgO₄, with angles of 79 to 140°]. Ag2 has 5 O (4 at 2.39 to 2.44 and 1 at 2.94 Å) and 2 Ag at 3.09 Å [2 more O at 3.32 to 3.33 Å]. I1 and I2 have 3 O at 1.82 to 1.83 Å [IO₃ trigonal pyramid]. O1, O2, O3 and O4 have 1 I at 1.82 Å and 1 Ag at 2.38 to 2.41 Å (I–O–Ag 122 to 131°). O5 has 1 I at 1.83 Å and 3 Ag (1 at 2.42, 1 at 2.44 and 1 at 2.94 Å). O6 has 1 I at 1.82 Å and 2 Ag at 2.43 Å.", "The strongest bonds, judged by their lengths, form layers, and the shortest contact between those is I–O at 2.87 Å.", "DFT ends in this structure both from the starting structure and from a learned potential's guess.", "Formation energy: −0.474 eV per atom, from fcc Ag (space group Fm-3m), solid I₂ (space group Cmce) and O₂ molecules.", "Magnetism: no moments survive from a start with parallel spins.", "Band gap (LAK): 2.95 eV, indirect, from the zone-boundary point k = (0, 0.5, 0) to Γ. The least direct gap is 2.98 eV, at Γ. Here k is in the reciprocal axes of the conventional cell."]}, "run_times": {"this_calculation": ["The learned potential PET-MAD, first guess at the structure, which DFT may not use (40 atoms): 17 s on 4 vCPUs (AMD EPYC).", "VASP, LAK single point, 2 runs (40 atoms, 8 k-points, spin-polarised, light settings): 29 to 30 min each on 4 vCPUs (AMD EPYC).", "The learned potential PET-OMat, finite-difference Hessian to precondition DFT's relaxation, 3 runs (40 atoms): 14 to 17 s each on 4 vCPUs (AMD EPYC), summing to 48 s.", "VASP, LAK relaxation, 3 runs (40 atoms): from 35 min (9 k-points, 14 steps) to 66 min (8 k-points, 16 steps) on 16 vCPUs (AMD EPYC), summing to 2.4 h.", "VASP, LAK single point with band energies (40 atoms, 18 k-points, bands at 44 k-points): 37 min on 16 vCPUs (AMD EPYC).", "Together these used 52 vCPU-hours."]}}